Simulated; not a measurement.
{"formula": "Sc11Nb3O24", "space_group": "P1", "property": "spin–orbit splittings at the band edges", "method": {"name": "r²SCAN with spin–orbit coupling", "program": "dft", "known_error": "In our tests on 11 semiconductors with no atom heavier than tellurium, r²SCAN's split-off energies were typically 5% under the measured ones (in Carrier and Wei, arXiv:cond-mat/0403409), while its gaps are usually too narrow, and its spin splittings have had only one test against measurement (Sakano et al., arXiv:1205.3005)."}, "notes": ["The bands, and so the gap, were made self-consistent with spin–orbit coupling, with no atom moved.", "Coordinates of k are in the reciprocal axes of the conventional cell.", "The remaining notes are on the crystal's structure and ground state.", "In a wide-gap oxide of Ti, V, Nb, Ta, Mo or W, the gap in r²SCAN is typically 0 to 15% below the measured edge of absorption, by our tests."], "values": {"r²SCAN_gap_without_the_coupling_eV": 3.47, "r²SCAN_gap_with_the_coupling_eV": 3.47, "valence_top_at": "near k = (0.33, −0.42, 0.17)", "conduction_bottom_at": "zone-boundary point k = (0, 0, 0.5)", "valence_spin_splitting_meV": 2, "conduction_spin_splitting_meV": 0, "conduction_spin_splitting_coefficient_α_eV_Å": "under 0.05"}, "structure": {"cell": {"a": 6.071, "b": 6.115, "c": 23.563, "alpha": 92.93, "beta": 92.93, "gamma": 99.26}, "sites": [["Sc", "1a", 0, 0, 0], ["Sc", "1a", 0.0055, 0.8263, 0.1546], ["Sc", "1a", 0.0232, 0.6618, 0.3032], ["Sc", "1a", 0.0427, 0.3941, 0.5692], ["Sc", "1a", 0.0479, 0.1536, 0.8674], ["Sc", "1a", 0.2276, 0.7498, 0.687], ["Sc", "1a", 0.234, 0.5146, 0.9823], ["Sc", "1a", 0.2733, 0.8998, 0.5533], ["Sc", "1a", 0.2733, 0.4138, 0.1175], ["Sc", "1a", 0.3013, 0.6387, 0.8267], ["Sc", "1a", 0.477, 0.0064, 0.9364], ["Sc", "1a", 0.4869, 0.7766, 0.2312], ["Sc", "1a", 0.5118, 0.5088, 0.4986], ["Sc", "1a", 0.5145, 0.1569, 0.8043], ["Sc", "1a", 0.5517, 0.6571, 0.3664], ["Sc", "1a", 0.7315, 0.2608, 0.1857], ["Sc", "1a", 0.7381, 0.0229, 0.4815], ["Sc", "1a", 0.7719, 0.4114, 0.0548], ["Sc", "1a", 0.8048, 0.1451, 0.326], ["Sc", "1a", 0.8108, 0.91, 0.6149], ["Sc", "1a", 0.9805, 0.5099, 0.4354], ["Sc", "1a", 0.9827, 0.2716, 0.7312], ["Nb", "1a", 0.2561, 0.2452, 0.2491], ["Nb", "1a", 0.2724, 0.0849, 0.404], ["Nb", "1a", 0.5113, 0.3189, 0.6517], ["Nb", "1a", 0.5437, 0.8928, 0.0755], ["Nb", "1a", 0.7535, 0.7491, 0.7492], ["Nb", "1a", 0.7675, 0.5817, 0.9041], ["O", "1a", 0.0245, 0.6197, 0.7584], ["O", "1a", 0.0499, 0.5076, 0.8791], ["O", "1a", 0.0536, 0.7042, 0.608], ["O", "1a", 0.0845, 0.3039, 0.0453], ["O", "1a", 0.1282, 0.1694, 0.172], ["O", "1a", 0.1532, 0.1177, 0.3217], ["O", "1a", 0.1628, 0.7614, 0.3865], ["O", "1a", 0.1593, 0.8335, 0.2342], ["O", "1a", 0.1938, 0.6028, 0.5061], ["O", "1a", 0.2252, 0.2024, 0.946], ["O", "1a", 0.2327, 0.407, 0.6796], ["O", "1a", 0.2357, 0.3003, 0.7982], ["O", "1a", 0.2945, 0.865, 0.0103], ["O", "1a", 0.2966, 0.9541, 0.8564], ["O", "1a", 0.3054, 0.7625, 0.1238], ["O", "1a", 0.3386, 0.536, 0.2941], ["O", "1a", 0.3734, 0.4078, 0.4135], ["O", "1a", 0.388, 0.0683, 0.4811], ["O", "1a", 0.4028, 0.0089, 0.6422], ["O", "1a", 0.4027, 0.3687, 0.5769], ["O", "1a", 0.4438, 0.8414, 0.7572], ["O", "1a", 0.4663, 0.6496, 0.9218], ["O", "1a", 0.4731, 0.4564, 0.1962], ["O", "1a", 0.4883, 0.555, 0.0481], ["O", "1a", 0.5304, 0.1952, 0.1043], ["O", "1a", 0.5327, 0.1291, 0.2585], ["O", "1a", 0.5559, 0.0115, 0.3788], ["O", "1a", 0.5919, 0.8156, 0.5481], ["O", "1a", 0.6299, 0.6677, 0.6707], ["O", "1a", 0.6456, 0.3273, 0.7331], ["O", "1a", 0.6525, 0.6142, 0.822], ["O", "1a", 0.6539, 0.2591, 0.8876], ["O", "1a", 0.6823, 0.0989, 0.0081], ["O", "1a", 0.6976, 0.9175, 0.1693], ["O", "1a", 0.7291, 0.71, 0.446], ["O", "1a", 0.7413, 0.8057, 0.296], ["O", "1a", 0.791, 0.3635, 0.505], ["O", "1a", 0.8019, 0.4606, 0.3561], ["O", "1a", 0.8102, 0.2613, 0.632], ["O", "1a", 0.8316, 0.0376, 0.7946], ["O", "1a", 0.852, 0.8461, 0.0719], ["O", "1a", 0.8632, 0.9067, 0.9145], ["O", "1a", 0.8897, 0.568, 0.9808], ["O", "1a", 0.9134, 0.488, 0.1365], ["O", "1a", 0.9455, 0.3479, 0.2563], ["O", "1a", 0.9725, 0.1528, 0.421], ["O", "1a", 0.9734, 0.9499, 0.6994], ["O", "1a", 0.998, 0.0534, 0.5482]], "relaxed_in": "r²SCAN", "starting_structure": "a calculated one from the Materials Project"}, "ground_state": {"method": "r²SCAN", "program": "dft", "energy_above_hull_meV_per_atom": 12, "magnetic_order": "none"}, "notes_on_the_results": {"notes": ["Without the coupling, neither edge is a threefold level that lies clear of the other bands, so no split-off energy is given.", "Spins at the valence edge: the band's two branches lie 1.8 meV apart. The edge lies 0.186 Å⁻¹ from the zone-boundary point k = (0.5, −0.5, 0), where time reversal makes them meet, and 2.2 meV higher than the band there. That is more than the splitting, so the edge has been moved by something else, and no linear coefficient describes it.", "Spins at the conduction edge: the band's two branches lie within 1 meV of each other. Near the zone-boundary point k = (0, 0, 0.5) they have no splitting that is linear in k, or one with a coefficient under 0.05 eV Å. The fit gives about 0.039, which is too small to be resolved here."]}, "run_times": {"this_property": ["r²SCAN+SOC single point with band energies (76 atoms, 16 k-points, with a search for the band edges over many further k-points): 16 min on 16 vCPUs (AMD EPYC)."]}}